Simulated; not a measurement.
{"conductor": "TiN (rock salt)", "space_group": "Fm-3m (225)", "shape": "a free-standing (110) film", "atoms_in_the_bare_cut's_repeat": "Ti12N12", "nominal_thickness_nm_at_r²SCAN's_lattice": 1.8, "series": ["The (110) films of TiN (rock salt)", "Conductors' bare films of about 1.8 nm in thickness"], "about": "The ballistic conductance counts the channels that are open along the current, with the atoms at rest. It's the most that this perfect periodic structure could pass, with ideal contacts, and isn't a resistivity: a real line conducts far less once it's longer than a mean free path, and roughness can scatter its surface's states most.", "method": "Plane-wave PAW DFT in VASP, in r²SCAN, PBEsol and RPBE, at 450 eV, with the datasets N and Ti_pv, about 15 Å of vacuum and no dipole correction. The structure is r²SCAN's, and in PBEsol and RPBE it's scaled evenly to that method's own bulk volume, without being relaxed again. The self-consistent run, which gives the work function, has a Gaussian smearing of 0.06 eV, and k-points that span 60 Å or more. In its fixed potential we took the bands and their slopes at 165 k-points in r²SCAN. Our own script then continued each level linearly across its cell of that mesh, found the chemical potential at 300 K, and averaged the number of open channels over the electrons' energies. The bulk's values are calculated likewise, along the same direction. The nominal thickness is that of a layer that holds the conductor's atoms at the bulk's mean volume for an atom. The excess energy is at 0 K, over as much of the bulk crystal as its atoms make. 1 fΩ m² is 10⁻¹⁵ Ω m², and one quantum is 77.5 µS.", "structure_found_by": "It's a flat cut through the crystal. It keeps r²SCAN's bulk lattice along its plane, in the shortest repeat. PBEsol relaxed all its atoms, both as cut and from a shaken start with no symmetry. The shaken one ended no lower, to within 8 meV, so r²SCAN then relaxed the other. Longer repeats and other packings weren't searched, so it needn't be the lowest form, and a real film might reconstruct or break up. r²SCAN's relaxation has 0.1 eV of smearing, and k-points that span 40 Å or more. With those it also tried a start with parallel moments and one with mixed signs. The cell is 0.004 eV lower with moments, so it was relaxed again with them, and the other methods start from those. Each method's final run also started from larger moments, whose state is taken, with no further relaxation, if it's over 3 meV lower. Another magnetic order may be lower still.", "tests": "Our sums gave free electrons' exact conductance within 1% in one, two and three dimensions, but they can miscount at a node or a small gap, usually upwards, unless the mesh there is very fine. Several metals' bulk conductances are within about 1% of those that a second code, our DFT code, gave by another method, and CoSi's and CuAl2's within 3%. A finer mesh moved most tested bulks' by at most about 1%. In seven films, of Cu, Ru, Mo, NiAl, MoP, CoSi and NbAs, a cutoff of 600 eV, 5 Å more vacuum, denser k-points or a finer mesh for the bands moved r²SCAN's conductance by at most 1.1%, its excess energy by 0.4% and its work function by 0.03 eV (0.7%). ", "lab_check": "The conductance hasn't been checked against measurements. The work functions missed our check, on 24 clean faces of ten elements, in films of 1.5 nm or more, against Derry, Kern and Worth's recommended values (as arXiv:1902.07811 quotes them). On average r²SCAN's were 0.28 eV (5.9%) off, PBEsol's 0.20 eV (4.2%) and RPBE's 0.41 eV (8.7%), mostly too low, where our mark was 5%. Their changes between faces were 38 to 43% off, against a mark of 35%, though about 89% had the right sign.", "doubts": ["Some of these results are doubtful; see the notes after them."], "results": {"r²SCAN": {"ballistic_conductance_along": {"[1-10]": {"in_quanta_of_2e2_over_h_per_nm_of_width": 17.8, "per_area_of_the_cross_section_per_fOhm_m2": 0.769, "the_bulk's_per_fOhm_m2": 1.26, "over_the_bulk's": 0.612, "quanta_with_the_chemical_potential_shifted_by_eV": {"-0.2": 16.5, "-0.1": 16.6, "+0.1": 18.9, "+0.2": 19.2}, "percent_in_the_up_spin": 50, "conductivity_over_the_bulk's_if_all_states_had_one_lifetime": 0.384}, "[001]": {"in_quanta_of_2e2_over_h_per_nm_of_width": 23.2, "per_area_of_the_cross_section_per_fOhm_m2": 1.0, "the_bulk's_per_fOhm_m2": 1.13, "over_the_bulk's": 0.889, "quanta_with_the_chemical_potential_shifted_by_eV": {"-0.2": 21.1, "-0.1": 21.8, "+0.1": 23.5, "+0.2": 24.3}, "percent_in_the_up_spin": 50, "conductivity_over_the_bulk's_if_all_states_had_one_lifetime": 0.737}}, "density_of_states_at_the_chemical_potential_per_eV_and_atom_of_the_conductor": 0.45, "the_bulk's_density_of_states": 0.409, "work_function_eV": 2.98, "excess_energy_eV_per_atom": 0.195, "excess_energy_per_nominal_surface_J_m2": 2.95, "moments_in_the_atoms'_spheres_muB": {"least": -0.08, "most": 0.08, "sum": 0.0}}, "PBEsol": {"lengths_scaled_by": 0.9933, "ballistic_conductance_along": {"[1-10]": {"in_quanta_of_2e2_over_h_per_nm_of_width": 18.7, "per_area_of_the_cross_section_per_fOhm_m2": 0.814, "the_bulk's_per_fOhm_m2": 1.27, "over_the_bulk's": 0.642, "quanta_with_the_chemical_potential_shifted_by_eV": {"-0.2": 16.8, "-0.1": 17.0, "+0.1": 19.6, "+0.2": 20.3}, "conductivity_over_the_bulk's_if_all_states_had_one_lifetime": 0.401}, "[001]": {"in_quanta_of_2e2_over_h_per_nm_of_width": 23.7, "per_area_of_the_cross_section_per_fOhm_m2": 1.03, "the_bulk's_per_fOhm_m2": 1.13, "over_the_bulk's": 0.908, "quanta_with_the_chemical_potential_shifted_by_eV": {"-0.2": 21.3, "-0.1": 22.2, "+0.1": 23.7, "+0.2": 23.7}, "conductivity_over_the_bulk's_if_all_states_had_one_lifetime": 0.74}}, "density_of_states_at_the_chemical_potential_per_eV_and_atom_of_the_conductor": 0.462, "the_bulk's_density_of_states": 0.404, "work_function_eV": 3.12, "excess_energy_eV_per_atom": 0.195, "excess_energy_per_nominal_surface_J_m2": 3.0, "moments_in_the_atoms'_spheres_muB": "none"}, "RPBE": {"lengths_scaled_by": 1.0095, "ballistic_conductance_along": {"[1-10]": {"in_quanta_of_2e2_over_h_per_nm_of_width": 18.6, "per_area_of_the_cross_section_per_fOhm_m2": 0.795, "the_bulk's_per_fOhm_m2": 1.23, "over_the_bulk's": 0.646, "quanta_with_the_chemical_potential_shifted_by_eV": {"-0.2": 16.9, "-0.1": 17.1, "+0.1": 19.4, "+0.2": 19.8}, "conductivity_over_the_bulk's_if_all_states_had_one_lifetime": 0.411}, "[001]": {"in_quanta_of_2e2_over_h_per_nm_of_width": 23.3, "per_area_of_the_cross_section_per_fOhm_m2": 0.996, "the_bulk's_per_fOhm_m2": 1.1, "over_the_bulk's": 0.906, "quanta_with_the_chemical_potential_shifted_by_eV": {"-0.2": 20.8, "-0.1": 21.7, "+0.1": 23.3, "+0.2": 23.8}, "conductivity_over_the_bulk's_if_all_states_had_one_lifetime": 0.742}}, "density_of_states_at_the_chemical_potential_per_eV_and_atom_of_the_conductor": 0.497, "the_bulk's_density_of_states": 0.44, "work_function_eV": 2.92, "excess_energy_eV_per_atom": 0.159, "excess_energy_per_nominal_surface_J_m2": 2.37, "moments_in_the_atoms'_spheres_muB": "none"}}, "agreement_on_the_conductance_per_area": {"[1-10]": {"range_across_methods_as_percent_of_their_mean": 6, "it_is": "below the bulk's in every method"}, "[001]": {"range_across_methods_as_percent_of_their_mean": 3, "it_is": "below the bulk's in every method"}}, "inside_the_film": {"about": "In r²SCAN. The shares of the conductance along [1-10] weigh each state by its projections on the atoms' spheres, which favour d orbitals.", "layers": 12, "spacings_of_the_top_layers_in_the_bulk_and_here_A": [[1.497, 1.333], [1.497, 1.563], [1.497, 1.512]], "percent_of_the_conductance_by_layer_from_the_top": [["TiN", 12.2], ["TiN", 6.9], ["TiN", 6.3], ["TiN", 8.4], ["TiN", 8.4], ["TiN", 7.9], ["TiN", 7.9], ["TiN", 8.4], ["TiN", 8.4], ["TiN", 6.3], ["TiN", 6.9], ["TiN", 12.2]]}, "structure_in_r²SCAN": {"repeat_A": [[2.9943, 0.0, 0.0], [0.0, 4.2346, 0.0]], "currents'_directions": {"[1-10]": [1.0, 0.0, 0.0], "[001]": [0.0, 1.0, 0.0]}, "atoms_A": [["N", 1.497, 0.0, 7.539], ["Ti", 1.497, 2.117, 7.672], ["N", 0.0, 2.117, 8.979], ["Ti", 0.0, 0.0, 8.899], ["N", 1.497, 0.0, 10.512], ["Ti", 1.497, 2.117, 10.492], ["N", 0.0, 2.117, 12.0], ["Ti", 0.0, 0.0, 12.029], ["N", 1.497, 0.0, 13.496], ["Ti", 1.497, 2.117, 13.507], ["N", 0.0, 2.117, 14.999], ["Ti", 0.0, 0.0, 14.975], ["N", 1.497, 0.0, 16.501], ["Ti", 1.497, 2.117, 16.525], ["N", 0.0, 2.117, 18.004], ["Ti", 0.0, 0.0, 17.993], ["N", 1.497, 0.0, 19.5], ["Ti", 1.497, 2.117, 19.471], ["N", 0.0, 2.117, 20.988], ["Ti", 0.0, 0.0, 21.008], ["N", 1.497, 0.0, 22.521], ["Ti", 1.497, 2.117, 22.601], ["N", 0.0, 2.117, 23.961], ["Ti", 0.0, 0.0, 23.828]], "their_moments_muB": [0.0, 0.0, 0.0, 0.0, 0.0, 0.0, 0.0, 0.0, 0.0, 0.0, 0.0, 0.0]}, "notes_on_the_results": {"doubts": ["It has moments in r²SCAN, unlike the bulk in these runs. r²SCAN tends to overestimate a metal's moments, so they may be too large or spurious.", "The methods differ by over half on the largest moment, which is part of their spread."]}, "run_times": ["r²SCAN relaxation of a bulk crystal, in VASP, 2 runs (2 atoms): 19 to 41 s each on 16 vCPUs (AMD EPYC).", "r²SCAN bands of a bulk crystal, in VASP (2 atoms): 343 s on 16 vCPUs (Intel Xeon).", "PBEsol relaxation of a bulk crystal, in VASP, 2 runs (2 atoms): 12 to 13 s each on 16 vCPUs (AMD EPYC, Intel Xeon).", "PBEsol bands of a bulk crystal, in VASP (2 atoms): 87 s on 16 vCPUs (Intel Xeon).", "RPBE relaxation of a bulk crystal, in VASP, 2 runs (2 atoms): 11 to 15 s each on 16 vCPUs (AMD EPYC, Intel Xeon).", "RPBE bands of a bulk crystal, in VASP (2 atoms): 105 s on 16 vCPUs (Intel Xeon).", "PBEsol relaxation of a film, in VASP, 2 runs (24 atoms): 1,555 to 2,706 s each on 16 vCPUs (AMD EPYC).", "r²SCAN relaxation of a film, in VASP, 2 runs (24 atoms): 1,919 to 2,686 s each on 16 vCPUs (AMD EPYC, Intel Xeon).", "r²SCAN single point of a film, in VASP, 3 runs (24 atoms): 1,234 to 5,251 s each on 16 vCPUs (AMD EPYC, Intel Xeon).", "r²SCAN bands of a film, in VASP (24 atoms): 12,212 s on 16 vCPUs (AMD EPYC).", "r²SCAN single point of a bulk crystal, in VASP (2 atoms): 114 s on 16 vCPUs (AMD EPYC).", "PBEsol bands of a film, in VASP (24 atoms): 4,393 s on 16 vCPUs (AMD EPYC).", "PBEsol single point of a film, in VASP (24 atoms): 2,302 s on 16 vCPUs (AMD EPYC).", "PBEsol single point of a bulk crystal, in VASP (2 atoms): 30 s on 16 vCPUs (AMD EPYC).", "RPBE bands of a film, in VASP (24 atoms): 3,826 s on 16 vCPUs (Intel Xeon).", "RPBE single point of a film, in VASP (24 atoms): 1,498 s on 16 vCPUs (AMD EPYC).", "RPBE single point of a bulk crystal, in VASP (2 atoms): 55 s on 16 vCPUs (AMD EPYC)."]}